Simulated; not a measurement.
{"formula": "Ca12MgCu5", "space_group": "Immm", "property": "plasma frequency and Fermi velocity", "method": {"name": "r²SCAN", "program": "The DFT code and BoltzTraP2 26.3.1", "known_error": "In our tests on 28 metals, its plasma frequencies missed the measured ones by 13% in the median and were mostly too high, most of all in the magnets Fe and FeSn, at 1.7 and 2.6 times the measured."}, "notes": ["BoltzTraP2 interpolated the bands from 9955 irreducible k-points. The sums over the Fermi surface are at 300 K, without spin–orbit coupling. The plasma frequency is Drude's, unscreened. All electrons are taken to have one mean free path λ, which isn't calculated. Correlations that make electrons heavier are left out."], "values": {"plasma_frequency_eV": 2.64, "rms_fermi_velocity_1e5_m_per_s": 3.14, "resistivity_times_mean_free_path_1e-16_ohm_m2": 24.4, "lowest_plasma_frequency_eV": 2.51, "highest_plasma_frequency_eV": 2.72, "resistivity_times_mean_free_path_along_best_axis_1e-16_ohm_m2": 23.2, "resistivity_times_mean_free_path_along_worst_axis_1e-16_ohm_m2": 26.4}, "structure": {"cell": {"a": 9.906, "b": 10.098, "c": 10.89}, "sites": [["Ca", "8l", 0, 0.191, 0.2813], ["Ca", "8m", 0.3069, 0, 0.1774], ["Ca", "8n", 0.2115, 0.3182, 0], ["Mg", "2a", 0, 0, 0], ["Cu", "2c", 0.5, 0.5, 0], ["Cu", "4h", 0, 0.3772, 0.5], ["Cu", "4j", 0.5, 0, 0.3886]], "relaxed_in": "r²SCAN", "starting_structure": "a calculated one from the Alexandria database"}, "ground_state": {"method": "r²SCAN", "program": "dft", "energy_above_hull_meV_per_atom": 38, "magnetic_order": "none"}, "notes_on_the_results": {"notes": ["The plasma frequency is 2.72 eV along c, 2.67 along b and 2.51 along a, with a root mean square of 2.64. On their own k-mesh, these sums have 0.82 states per eV and atom at the Fermi level.", "The resistivity times λ is 23.2 × 10⁻¹⁶ Ω m² along b, 23.7 along c and 26.4 along a, with a harmonic mean of 24.4."]}, "run_times": {"this_property": ["r²SCAN single point with band energies, 28 runs (18 atoms, 96 k-points): from 12 s (bands at 38 k-points) to 2.6 min (bands at 854 k-points) on 16 vCPUs, summing to 35 min.", "BoltzTraP2, band interpolation and Boltzmann transport, 5 runs (18 atoms, 13 bands): from 2 s (74 irreducible k-points) to 10 s (1,245 irreducible k-points) on 4 vCPUs (Intel Xeon), summing to 21 s.", "BoltzTraP2, band interpolation and Boltzmann transport, 2 runs (18 atoms, 13 bands): 39 s (3,415 irreducible k-points) and 6.1 min (9,955 irreducible k-points) on 32 vCPUs (AMD EPYC).", "Together these used 13 vCPU-hours."]}}